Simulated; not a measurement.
{"what": "The passage of one Zn atom through monolayer 1H-WS₂ with two neighbouring S vacancies in the upper face.", "series": ["Metals through monolayer 1H-WS₂ with two neighbouring S vacancies in the upper face (the metal changes)", "Zn through openings in monolayer 1H-WS₂ (the opening changes)"], "method": "Plane-wave PAW DFT in our DFT code, with a smooth cutoff about 360 eV, Gaussian smearing of 0.01 eV, a dipole correction and a search for lower electronic states at each minimum and top. Structures, and every value that names no other method, are from r²SCAN+rVV10 on Γ alone, at its own lattice constant. The values of HSE06+rVV10, rev-vdW-DF2, RPBE are single points at those structures, and not their own minima or saddles. HSE06's rVV10 has our DFT code's own fitted damping. RPBE has no dispersion. Each value under energies includes the change that r²SCAN+rVV10 gave on a Γ-centred 3×3 k-mesh. The periodic cell is neutral, with one guest, and the sheet free-standing, with no substrate, metal film or field. Energies are static, with no zero-point or thermal terms, and with collinear spin and no spin–orbit coupling.", "search": "The learned potential PET-MAD-S 1.6 proposed the structures: it dropped the atom on up to ten spots of each face (or of one, where they're alike) and put it at 16 random places in the sheet, all within 2.3 Å of the defect's middle, and relaxed 14 ways through, of which 3 had their minima relaxed in DFT. The minima and tops given here were then relaxed in r²SCAN+rVV10, with every atom free and the cell fixed, the tops by a climbing elastic band. The atom was also dropped into the widest channel in r²SCAN+rVV10 itself. The path is the lowest over all those hops, which may be joined through copies by symmetry. Hops that looked far lower than the highest weren't climbed. No path was tried on which the atom stays behind in place of one of the sheet's, so a lower route may exist.", "lab_check": "The barriers are unchecked, as we found no measured one for a metal's passage through a known opening. Against related measurements, mostly on supported sheets or bulk crystals, r²SCAN+rVV10 missed two of our marks. Taking a top under the free atom's energy plus 0.3 eV as passable, it gave 4 of 5 reported outcomes (3 of them inferred with DFT's help), but not the only one that was blocked, Au at bilayer silica. For K on graphene it gave a binding 46% (0.46 eV) stronger, and a height just over 7% lower, than those on graphite, against marks of 25% and 7%. It met our marks on 6 bond lengths in graphene's holes (1.2% off on average; 4 are EXAFS fits of N-doped carbon powders) and on adatoms' sites and magnetism (5 of 6 right, but not Co's site).", "known_errors": "The search can miss a lower path or minimum. A second one, with other random starts and twice the effort, moved 5 of 58 random cases' barriers by over 0.1 eV: one down by 0.4 eV (53%), and four up by 8 to 14%. Another learned potential led DFT to a barrier over 0.1 eV lower in 2 of 27 (by 4 to 5%), and to such a deeper minimum in 1 of 28 (by 7% of its binding). Cells about twice as large moved 10 barriers by 0.05 eV on average (1.5% of their mean, but 45% of the smallest), and their binding energies by up to 7%, though the cases that depend most on the k-mesh weren't among them. In 4 cases VASP, on the same structures, differed by up to 0.02 eV in the barrier (at most 8%) and up to 0.13 eV in the binding energy (29% of that one).", "definitions": "A minimum counts if the guest has pulled none of the sheet's atoms from its place and lies within 3.1 Å of the defect's axis, or else only where no other was found. A landing is the lowest such one that an atom dropped from that side relaxed into, which can lie within the sheet, or at which the proposed paths stopped at over 2.1 Å from the middle on that side, if the way from there has the same top. A barrier is the path's top over that landing, so it leaves out the energy to get away again afterwards. The binding energy is the free atom's and the empty sheet's, less that of the deepest minimum that counts, which needn't lie on the path. A height is over the sheet's middle plane, as that lies about the atom. The solid metal is hcp Zn.", "empty_sheet": {"cell": "W27S52", "unstrained_lattice_constant_A": 3.17, "faces_are_alike": false, "widest_straight_channel_radius_to_the_nuclei_A": 1.66, "cell_moment_muB": {"r²SCAN+rVV10": 0.0, "HSE06+rVV10": 0.0, "rev-vdW-DF2": 0.0, "RPBE": 0.0}, "highest_filled_and_lowest_empty_level_from_the_upper_vacuum_eV": {"r²SCAN+rVV10": [-5.89, -4.6], "HSE06+rVV10": [-6.15, -4.44]}, "about": "This is the lowest form that was found from starts near the plain cut. One whose atoms have hopped to other sites could be lower.", "largest_move_as_the_opening_relaxed_A": 0.27}, "free_atom_moment_muB": {"r²SCAN+rVV10": 0.0, "HSE06+rVV10": 0.0, "rev-vdW-DF2": 0.0, "RPBE": 0.0}, "outcome": "In r²SCAN+rVV10 the cell's moment is 2 μB at the upper landing and 0 at the top, so the barrier assumes that the spin changes freely on the way.", "energies": {"barrier_from_above_eV": {"r²SCAN+rVV10": 3.78, "HSE06+rVV10": 4.11, "rev-vdW-DF2": 3.83, "RPBE": 4.0}, "barrier_from_below_eV": {"r²SCAN+rVV10": 3.27, "HSE06+rVV10": 3.48, "rev-vdW-DF2": 3.83, "RPBE": 4.27}, "binding_energy_eV": {"r²SCAN+rVV10": 0.67, "HSE06+rVV10": 0.83, "rev-vdW-DF2": 0.15, "RPBE": -0.4}, "top_over_the_free_atom_eV": {"r²SCAN+rVV10": 3.1, "HSE06+rVV10": 3.29, "rev-vdW-DF2": 3.69, "RPBE": 4.4}, "deepest_minimum_over_the_solid_metal_eV": {"r²SCAN+rVV10": 1.01}, "top_over_the_solid_metal_eV": {"r²SCAN+rVV10": 4.79}, "deepest_minimum_over_an_adatom_on_the_perfect_sheet_eV": {"r²SCAN+rVV10": -0.5, "HSE06+rVV10": -0.63, "rev-vdW-DF2": 0.0, "RPBE": 0.28}, "top_over_an_adatom_on_the_perfect_sheet_eV": {"r²SCAN+rVV10": 3.27, "HSE06+rVV10": 3.48, "rev-vdW-DF2": 3.83, "RPBE": 4.27}}, "agreement": {"barrier_from_above": "The 4 functionals span 0.33 eV (9% of r²SCAN+rVV10's value), and agree on the sign.", "binding_energy": "The 4 functionals span 1.23 eV (184% of r²SCAN+rVV10's value), and differ in sign.", "top_over_the_free_atom": "The 4 functionals span 1.30 eV (42% of r²SCAN+rVV10's value), and agree on the sign."}, "rates": {"about": "log₁₀ of the passages a second of an atom at the upper landing, by Arrhenius's law with an assumed, and not calculated, attempt frequency of 10¹³ per second. It leaves out getting away on the far side, and the atom's leaving by easier ways.", "at_100_C": {"r²SCAN+rVV10": -38.1, "HSE06+rVV10": -42.5, "rev-vdW-DF2": -38.7, "RPBE": -41.0, "spread_in_decades": 4.5}, "at_400_C": {"r²SCAN+rVV10": -15.3, "HSE06+rVV10": -17.8, "rev-vdW-DF2": -15.7, "RPBE": -16.9, "spread_in_decades": 2.5}}, "landing_from_above": {"height_A": 1.8, "nearest_neighbours_A": {"W": [2.59, 2.63, 2.64]}, "guest_hirshfeld_moment_muB": 0.22, "guest_bader_charge_e": 0.3, "largest_move_of_a_sheet_atom_A": 0.15, "cell_moment_muB": {"r²SCAN+rVV10": 2.0, "HSE06+rVV10": 2.0, "rev-vdW-DF2": 2.0, "RPBE": 2.0}, "highest_filled_and_lowest_empty_level_from_the_upper_vacuum_eV": {"r²SCAN+rVV10": [-5.21, -4.64], "HSE06+rVV10": [-5.5, -4.47]}}, "landing_from_below": {"height_A": -4.37, "nearest_neighbours_A": {"S": [3.31, 3.35, 3.36]}, "guest_hirshfeld_moment_muB": 0.0, "guest_bader_charge_e": 0.07, "largest_move_of_a_sheet_atom_A": 0.02, "cell_moment_muB": {"r²SCAN+rVV10": 0.0, "HSE06+rVV10": 0.0, "rev-vdW-DF2": 0.0, "RPBE": 0.0}, "highest_filled_and_lowest_empty_level_from_the_upper_vacuum_eV": {"r²SCAN+rVV10": [-5.78, -4.61], "HSE06+rVV10": [-5.96, -4.45]}}, "top_of_the_path": {"height_A": -0.58, "nearest_neighbours_A": {"S": [2.15, 2.26], "W": [2.37, 2.44, 2.67, 2.87]}, "guest_hirshfeld_moment_muB": 0.0, "guest_bader_charge_e": 0.26, "sheet_bonds_opened": ["S–W from 2.37 to 4.30 Å"], "largest_move_of_a_sheet_atom_A": 1.25, "cell_moment_muB": {"r²SCAN+rVV10": 0.0, "HSE06+rVV10": 0.0, "rev-vdW-DF2": 0.0, "RPBE": 0.0}, "highest_filled_and_lowest_empty_level_from_the_upper_vacuum_eV": {"r²SCAN+rVV10": [-5.72, -4.61], "HSE06+rVV10": [-5.97, -4.44]}, "energy_of_bending_the_sheet_alone_eV": 5.51}, "path": {"about": "From above to below, in r²SCAN+rVV10, without the finer mesh. Energies count from the landing from above, and the images' include the smearing's entropy.", "steps": [{"minimum_eV": 0.0, "height_A": 1.8, "nearest_neighbours_A": {"W": [2.59, 2.63, 2.64]}}, {"hop": "climbed", "top_eV": 3.76, "images_height_A": [1.8, 1.41, 0.58, -0.58, -1.7, -2.51, -3.54, -4.68, -4.51], "images_eV": [0.0, 1.98, 3.44, 3.76, 3.16, 2.48, 0.68, 0.53, 0.52], "images_cell_moment_muB": [2.0, 0.0, 0.0, 0.0, 0.0, 0.0, 0.0, 0.0, 0.0]}, {"minimum_eV": 0.52, "height_A": -4.51, "nearest_neighbours_A": {"S": [3.42, 3.48, 3.48]}}, {"hop": "not climbed, as it looked far lower than the highest"}, {"minimum_eV": 0.5, "height_A": -4.37, "nearest_neighbours_A": {"S": [3.31, 3.35, 3.36]}}], "crosses_this_far_from_the_axis_A": 1.3, "higher_paths_tops_eV": [5.19]}, "structures": {"about": "Cartesian positions in Å, from r²SCAN+rVV10, of the guest and of 24 of the sheet's atoms about its way.", "cell": [[14.265, 8.236, 0.0], [-14.265, 8.236, 0.0], [0.0, 0.0, 17.0]], "empty": ["W 2.26 -0.50 -0.12", "S 3.82 -1.36 1.51", "S 3.96 -1.36 -1.60", "S -3.84 1.38 1.53", "S -3.96 1.39 -1.59", "W -0.72 -0.42 -0.20", "S 0.77 -1.39 -1.75", "W -2.30 2.25 -0.09", "S -0.82 1.36 -1.75", "S -2.33 4.03 1.52", "S -2.40 4.11 -1.60", "W 0.70 2.21 -0.12", "S 2.15 1.24 1.50", "S 2.37 1.37 -1.62", "W -0.79 5.00 -0.03", "S 0.73 3.99 1.51", "S 0.80 4.10 -1.60", "W -2.32 -3.15 -0.02", "S -0.73 -4.01 1.53", "S -0.77 -4.12 -1.59", "W 0.80 -3.12 -0.10", "W -3.89 -0.43 -0.02", "S -2.17 -1.25 1.49", "S -2.35 -1.36 -1.65"], "landing_from_above": ["Zn -0.79 1.21 1.73", "W 2.29 -0.49 -0.11", "S 3.84 -1.37 1.51", "S 3.96 -1.35 -1.60", "S -3.91 1.37 1.57", "S -3.98 1.37 -1.57", "W -0.70 -0.56 -0.16", "S 0.82 -1.40 -1.77", "W -2.39 2.31 -0.05", "S -0.80 1.35 -1.60", "S -2.36 4.09 1.56", "S -2.39 4.14 -1.59", "W 0.81 2.25 -0.09", "S 2.28 1.27 1.53", "S 2.41 1.36 -1.62", "W -0.80 5.01 0.00", "S 0.76 4.04 1.54", "S 0.80 4.13 -1.59", "W -2.34 -3.18 -0.03", "S -0.73 -4.03 1.52", "S -0.78 -4.13 -1.61", "W 0.79 -3.13 -0.11", "W -3.91 -0.45 0.01", "S -2.23 -1.34 1.53", "S -2.38 -1.37 -1.63"], "landing_from_below": ["Zn -0.93 -0.53 -4.52", "W 2.26 -0.50 -0.12", "S 3.82 -1.36 1.51", "S 3.96 -1.35 -1.60", "S -3.84 1.38 1.53", "S -3.96 1.39 -1.59", "W -0.72 -0.42 -0.21", "S 0.78 -1.39 -1.76", "W -2.30 2.25 -0.10", "S -0.82 1.37 -1.76", "S -2.33 4.03 1.52", "S -2.40 4.11 -1.60", "W 0.70 2.21 -0.12", "S 2.15 1.24 1.50", "S 2.37 1.37 -1.62", "W -0.79 5.00 -0.03", "S 0.73 3.99 1.51", "S 0.80 4.10 -1.60", "W -2.32 -3.15 -0.02", "S -0.73 -4.01 1.53", "S -0.77 -4.12 -1.59", "W 0.80 -3.12 -0.10", "W -3.89 -0.43 -0.02", "S -2.16 -1.25 1.48", "S -2.36 -1.36 -1.65"], "top_of_the_path": ["Zn -1.23 0.48 -0.65", "W 2.30 -0.54 -0.13", "S 3.81 -1.39 1.50", "S 3.98 -1.39 -1.62", "S -3.81 1.50 1.46", "S -4.04 1.42 -1.65", "W -0.25 -1.36 0.48", "S 0.84 -1.59 -1.64", "W -2.43 2.57 -0.26", "S -0.89 1.96 -2.18", "S -2.36 4.17 1.48", "S -2.50 4.39 -1.71", "W 0.62 2.37 -0.28", "S 2.04 1.29 1.41", "S 2.32 1.35 -1.66", "W -0.83 5.10 -0.09", "S 0.67 4.03 1.44", "S 0.83 4.26 -1.67", "W -2.38 -3.26 0.09", "S -0.68 -4.04 1.58", "S -0.84 -4.23 -1.60", "W 0.93 -3.44 -0.18", "W -3.89 -0.37 0.01", "S -2.32 -1.37 1.71", "S -2.19 -1.42 -1.40"]}, "run_times": ["relaxation with r²SCAN+rVV10 in our DFT code (3 atoms): 5 s on 8 vCPUs (AMD EPYC).", "starting structures, relaxed by the learned potential PET-MAD-S 1.6 (79 atoms): 59 s on 4 vCPUs (AMD EPYC).", "r²SCAN+rVV10 relaxations in our DFT code, with searches for lower electronic states, 26 runs (79 to 80 atoms): 67 to 1,872 s each on 16 vCPUs (AMD EPYC, AMD EPYC 9755, Intel Xeon).", "a search for resting places and paths, by the learned potential PET-MAD-S 1.6 (80 atoms): 1,605 s on 8 vCPUs (AMD EPYC).", "r²SCAN+rVV10 climbing elastic band in our DFT code, with a search for lower electronic states at its top, 3 runs (80 atoms): 864 to 2,217 s each on 16 vCPUs (AMD EPYC, Intel Xeon).", "single points in our DFT code, with searches for lower electronic states, by r²SCAN+rVV10, rev-vdW-DF2, RPBE, 5 runs (1 to 80 atoms): 23 to 1,288 s each on 16 vCPUs (AMD EPYC, Intel Xeon).", "HSE06+rVV10 single point in our DFT code, started from r²SCAN+rVV10's, with searches for lower electronic states, 3 runs (80 atoms): 33 to 39 s each on one H100.", "single points in our DFT code, with searches for lower electronic states, by r²SCAN+rVV10 (79 atoms): 1,048 s on 16 vCPUs (Intel Xeon).", "HSE06+rVV10 single point in our DFT code, started from r²SCAN+rVV10's, with searches for lower electronic states, 2 runs (1 to 79 atoms): 18 to 25 s each on one H200.", "r²SCAN+rVV10 relaxation of the solid metal in our DFT code (2 atoms): 17 s on 8 vCPUs (AMD EPYC)."]}